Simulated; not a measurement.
{"formula": "La2RuIrIn4", "space_group": "Amm2", "property": "orbital make-up of the electronic states", "method": {"name": "r²SCAN, with Löwdin's projections of the states", "program": "our DFT code", "known_error": "In our tests on 61 crystals, our DFT code and VASP agreed within 0.05 eV on a centre and 1 point on a share nine times in ten, but another choice of orbitals often changes a share by 10 to 60% of itself, and typically moves a centre by 0.1 eV, or by 0.3 for an early metal's d and 0.7 for a metal's p."}, "notes": ["Our DFT code projects the states on free atoms' orbitals, made orthogonal by Löwdin's method, and our own script averages over energy, so counts and shares are approximate.", "A shell's centre is the mean energy of the middle 80% of its filled states, over all its element's atoms, and its marks are the means around their 10% and 90% points. Its count includes its share of the bonds, so a formally empty shell has one too.", "Energies are from the Fermi level, and states are counted down to −12 eV, or −17 for La 5d, In 5s and In 5p. A shell may have gaps between its marks, so its centre is a mean and needn't be a level. Weight in a distant band can pull a mark far out, and the centre too.", "Densities of states are of both spins, and are converged to about 5%, except beside narrow peaks and in dips. Those at the Fermi level are averaged over about 0.1 eV, so beside a steep edge they take in its tail.", "The rest of the states lies in shells that aren't named, such as most elements' outer s, or in no orbital, as between the atoms. Most metals' empty p shells aren't projected on, so their neighbours' counts and shares take in part of that weight.", "The d shell of La is wide enough to take in part of the neighbours' states, so its weight in the filled states and at the Fermi level can be too high.", "The f shell of La is empty in the free atom, so its count is mixed in from other states, and its weight in the filled states and at the Fermi level depends much on the projection.", "These states are calculated without spin–orbit coupling, which would split In 5p and Ir 5d."], "structure": {"cell": {"a": 8.182, "b": 4.517, "c": 10.086}, "sites": [["La", "2a", 0, 0, 0], ["La", "2b", 0.5, 0, 0.114], ["Ru", "2a", 0, 0, 0.244], ["Ir", "2b", 0.5, 0, 0.8434], ["In", "4c", 0.2012, 0, 0.7039], ["In", "4c", 0.2969, 0, 0.3996]], "relaxed_in": "r²SCAN", "starting_structure": "a calculated one from the Open Quantum Materials Database"}, "values": {"filled_shells": {"La 5d": {"electrons_per_atom": 2.1, "centre_eV": -2.8, "lower_mark_eV": -6.2, "upper_mark_eV": -0.7}, "La 4f": {"electrons_per_atom": 0.3, "centre_eV": -1.7, "lower_mark_eV": -3.5, "upper_mark_eV": -0.5}, "Ru 4d": {"electrons_per_atom": 7.5, "centre_eV": -1.97, "lower_mark_eV": -3.5, "upper_mark_eV": -0.8}, "Ir 5d": {"electrons_per_atom": 8.1, "centre_eV": -2.55, "lower_mark_eV": -3.9, "upper_mark_eV": -1.2}, "In 5s": {"electrons_per_atom": 1.0, "centre_eV": -6.14, "lower_mark_eV": -8.0, "upper_mark_eV": -2.7}, "In 5p": {"electrons_per_atom": 2.0, "centre_eV": -2.87, "lower_mark_eV": -6.4, "upper_mark_eV": -0.7}}, "states_at_the_fermi_level_per_eV_per_atom": 0.38, "mean_states_per_eV_per_atom_in_ranges_from_the_fermi_level": {"−1.5 to 0 eV": 0.66, "−0.3 to 0 eV": 0.34, "0 to 0.3 eV": 0.44, "0 to 1.5 eV": 0.49}, "shares_at_the_fermi_level_percent": {"In 5p": 31, "La 5d": 25, "Ru 4d": 17, "Ir 5d": 8, "In 5s": 7, "La 4f": 4, "the rest": 8}, "states_at_the_fermi_level_per_eV_per_atom_of_its_element": {"La 5d": 0.38, "La 4f": 0.055, "Ru 4d": 0.53, "Ir 5d": 0.25, "In 5s": 0.052, "In 5p": 0.23}}, "ground_state": {"method": "r²SCAN", "program": "our DFT code", "energy_above_hull_meV_per_atom": 0, "magnetic_order": "none"}, "notes_on_the_results": {"notes": ["Within 1.5 eV of the Fermi level the density of states, per eV and atom and averaged over about 0.1 eV, is highest (1.06) at −1.40 eV. It stays above half of that from −1.63 to −0.48 eV, which reaches beyond those 1.5 eV. Within 1.5 eV of the Fermi level it is lowest (0.33) at −0.10 eV."]}, "run_times": {"this_property": ["Our DFT code, r²SCAN single point with density of states (8 atoms, 405 k-points, 2,048-point k-mesh for the density of states): 63 s on 16 vCPUs (AMD EPYC)."]}}